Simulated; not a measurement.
{"formula": "VFe3Si2", "space_group": "P-3m1", "property": "magnetocrystalline anisotropy and orbital moments", "method": {"name": "r²SCAN with spin–orbit coupling, in the projected form, by second variation, summed by tetrahedra, without the spins' canting", "program": "dft", "known_error": "On 20 ferromagnetic metals in our tests, given their measured structures and orders, it had the measured easy direction for 16 and the anisotropy constant within a factor of two for 10, but another order can reverse its sign. r²SCAN has no unique form for spins that can tilt. On 60 random magnets with small cells, in the DFT code but with smearing, older PAW data and coarser k-meshes, the spin–orbit part in its multicollinear form, which we trust less, differed from the projected form's by a median of 21%, and had the other sign for 6."}, "notes": ["The anisotropy is for 0 K, and includes the dipolar energy. We haven't tested the orbital moments against measurements.", "The remaining notes are on the crystal's structure and ground state.", "r²SCAN puts the magnetic metals Cr, Fe and Co too low in energy beside many of their compounds, so one that has been made can seem unstable, most of all where that element is among its competing phases.", "r²SCAN can give a metal moments that are too large, or that the real one lacks, and can choose the wrong order."], "caution": "The crystal's structure or ground state is in some doubt; see the notes after the results.", "structure": {"cell": {"a": 3.931, "c": 9.645}, "sites": [["V", "2d", "1/3", "2/3", 0.1694], ["Fe", "2c", 0, 0, 0.257], ["Fe", "2d", "1/3", "2/3", 0.4211], ["Fe", "2d", "1/3", "2/3", 0.9143], ["Si", "1a", 0, 0, 0], ["Si", "1b", 0, 0, 0.5], ["Si", "2d", "1/3", "2/3", 0.666]], "relaxed_in": "r²SCAN", "starting_structure": "a calculated one from the Alexandria database"}, "values": {"anisotropy_constant_MJ_per_m3": 0.017, "anisotropy_energy_meV_per_magnetic_atom": 0.0034, "easy_axis": "[0.50 1 −0.45]", "hard_axis": "[0.50 1 0.28]", "direction_is_clear_of_the_k_point_error": true, "orbital_moments_μB": {"spins along [0.50 1 −0.45]": {"V": -0.003, "Fe1": 0.013, "Fe2": 0.002, "Fe3": 0.015}, "spins along a": {"V": -0.001, "Fe1": 0.011, "Fe2": 0.002, "Fe3": 0.017}}}, "ground_state": {"method": "r²SCAN", "program": "dft", "energy_above_hull_meV_per_atom": 18, "magnetic_order": "antiferromagnetic", "kind_of_order_is_decided_in_this_method": false}, "notes_on_the_results": {"notes": ["In the calculated order, spins are opposed in 1/3 of the Fe1–Fe3 pairs at 2.81 Å and in 1/3 of the Fe3–Fe3 pairs at 2.81 Å. An element's sites are numbered as they come in the structure. The real crystal's pattern can be another.", "Spin–orbit coupling is added to the collinear state by second variation. In r²SCAN the spin moments within atomic spheres are V ±0.06, Fe1 ±0.92, Fe2 ±0.18, Fe3 ±1.40 μB.", "The easiest direction is [0.50 1 −0.45]. Spins along a cost 0.0034 meV per magnetic atom more, and along [0.50 1 0.28], the hardest, 0.1086. The barrier between the first two is K = 0.017 MJ/m³, to within about 0.004 from the k-points and how they are summed. The order has less symmetry than the crystal, and this is for the domain whose spins are reversed by the shortest step along [110] and kept by that along a.", "In meV per magnetic atom, the energy along a less that along [0.50 1 −0.45] is made of +0.0024 from spin–orbit coupling in second variation with smearing, +0.0017 from removing the smearing and −0.0007 from the dipolar fields between the atoms (without a sample's shape). Half the change in each element's spin–orbit energy is V −0.0045, Fe +0.0057, Si +0.0005. That splits what two elements cause together equally between them, and would add up to the first part if second order were exact. The shares leave out what removing the smearing adds, so they are at best a rough guide to which element causes the anisotropy.", "Orbital moments are means over a site's atoms, projected on orthogonalised (Löwdin) atomic orbitals, in second variation, and positive where parallel to the atom's spin.", "The dipolar part is summed over the spin density of the run without spin–orbit coupling. It leaves out each atom's field on itself, taking an atom to be all the points that lie nearest to it. With touching spheres as the atoms, it would be −0.0008 meV per magnetic atom, in place of −0.0007.", "In its projected form, r²SCAN sees the spin density only along the direction that is being tested, so a tilt of the spins away from that direction has no exchange field. Symmetry lets the spins cant when they lie along some of these directions. The projected form leaves out the energy of that canting, which can exceed the whole anisotropy, and reverse its sign.", "The finest k-mesh has 1,152 points. The directions' energies are summed on it by tetrahedra, which have no smearing but converge more slowly with the k-mesh. The density, the spin and orbital moments and the elements' shares have a Gaussian smearing of 0.1 eV. The PAW data and the cutoff, of 561 eV, are the defaults of the DFT code.", "The remaining notes are on the crystal's structure and ground state.", "In its magnetic order, a distortion strains the crystal by up to 1.6% and shifts atoms by up to 0.04 Å, which is averaged out in the structure that is given."]}, "run_times": {"this_property": ["r²SCAN single point (24 atoms, 144 k-points, spin-polarised): 34 s on 8 vCPUs (Intel Xeon).", "NumPy and SciPy, dipolar sum over the spin density: 7 s on 8 vCPUs (Intel Xeon).", "r²SCAN single point with force-theorem magnetic anisotropy, continued from the converged state (24 atoms, 144 k-points, 1,152-point k-mesh for the non-self-consistent bands, spin-polarised): 8.4 min on 8 vCPUs (Intel Xeon).", "Together these used 72 vCPU-minutes."]}}